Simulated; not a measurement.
{"series": "A molecule breaks one of a surface atom's bonds (the etchant: HX; the proton's relay: none; the surface: Si(111), with one X on each top Si atom; the site: 1; the bond: to *Si (a back bond); the atom's end groups: X₂; the atom's bonds to the solid: 2; the earlier steps: 1 × HX)", "what_changes": "the halogen X", "about": "These values are gathered from the members' own records, and the series may have further members that aren't given here. A pair of members is compared in the methods that have both. The methods disagree on it if two put it in opposite orders, each by more than any stated margin, and it's otherwise too close to tell if one is within that margin. Signs are counted likewise. A percentage is null where the mean size is within the margin. Agreement between methods doesn't show that they're right.", "quantities": [{"quantity": "the adsorption energy, in eV", "methods_and_checks": [{"for": ["Cl"], "about": "Plane-wave PAW DFT on slabs in the DFT code, with no zero-point terms. A learned potential proposed the structures, r²SCAN+rVV10 converged them, and any other method is a single point on those. Where 17 saddles from the same search were set against experiments, mostly for small molecules on silicon and metals, r²SCAN+rVV10's energy from the gas was off by 0.38 eV on average (70% of their mean size), and too low in 16. Against seven measured activation energies of eliminations from silanes, halodisilanes and germanes in the gas, r²SCAN+rVV10 with zero-point terms was off by 0.18 eV on average (8%), and missed our mark on the changes between like reactions (0.28 eV off, or about 100% of their mean size). On those molecules ωB97M-V (7%) and CCSD(T) (5%) met our marks. The highest step of one atom's removal didn't predict the measured activation energies of eight whole etches of Si and SiO₂, and missed our mark. Three of those, all by halogens or their atoms, had a stage for which no path to a stable product was found, and the other five were off by 0.8 eV on average (about 80%). RPBE has no dispersion term, so can put a state that dispersion binds, as it does a large adsorbed molecule, far too high. The methods' agreement is therefore also counted without it. A value “on a cluster” is a hybrid's on the slab, corrected to the named method on a cluster that is cut from it, and so isn't independent of that hybrid's."}, {"for": ["Br"], "about": "Plane-wave PAW DFT on slabs in the DFT code, with no zero-point terms. A learned potential proposed the structures, r²SCAN+rVV10 converged them, and any other method is a single point on those. Where 17 saddles from the same search were set against experiments, mostly for small molecules on silicon and metals, r²SCAN+rVV10's energy from the gas was off by 0.38 eV on average (70% of their mean size), and too low in 16. Against seven measured activation energies of eliminations from silanes, halodisilanes and germanes in the gas, r²SCAN+rVV10 with zero-point terms was off by 0.18 eV on average (8%), and missed our mark on the changes between like reactions (0.28 eV off, or about 100% of their mean size). On those molecules ωB97M-V (7%) and CCSD(T) (5%) met our marks. The highest step of one atom's removal didn't predict the measured activation energies of eight whole etches of Si and SiO₂, and missed our mark. Three of those, all by halogens or their atoms, had a stage for which no path to a stable product was found, and the other five were off by 0.8 eV on average (about 80%). RPBE has no dispersion term, so can put a state that dispersion binds, as it does a large adsorbed molecule, far too high. The methods' agreement is therefore also counted without it."}], "members": [{"member": "Cl", "note": "Its own record lists a doubt. Its layer is crowded, and the value includes that strain or its relief.", "r²SCAN+rVV10": -0.16, "CCSD(T) on a cluster": -0.15, "HSE06-D3(BJ)": -0.17, "rev-vdW-DF2": -0.15, "RPBE": 0.04, "ωB97M-V": -0.15}, {"member": "Br", "note": "Its own record lists a doubt. Its path starts with one bond already parted, for which no saddle was located. Its layer is crowded, and the value includes that strain or its relief.", "r²SCAN+rVV10": -0.24, "HSE06-D3(BJ)": -0.28, "rev-vdW-DF2": -0.23, "RPBE": 0.03}], "agreement": {"margin": 0.03, "all methods but CCSD(T) on a cluster and RPBE": {"on_each_member's_sign": {"agree": 2, "disagree": 0}, "on_each_pair's_order": {"agree": 1, "disagree": 0}}, "all methods": {"on_each_member's_sign": {"agree": 0, "disagree": 1, "too_close_to_tell": 1}, "on_each_pair's_order": {"agree": 0, "disagree": 0, "too_close_to_tell": 1}}, "HSE06-D3(BJ) against r²SCAN+rVV10": {"on_each_member's_sign": {"agree": 2, "disagree": 0}, "on_each_pair's_order": {"agree": 1, "disagree": 0}, "mean_difference": -0.025, "mean_absolute_difference_as_percent_of_the_mean_size": 12.5, "mean_absolute_difference_in_changes_between_members_as_percent_of_their_mean_size": 37.5}, "rev-vdW-DF2 against r²SCAN+rVV10": {"on_each_member's_sign": {"agree": 2, "disagree": 0}, "on_each_pair's_order": {"agree": 1, "disagree": 0}, "mean_difference": 0.01, "mean_absolute_difference_as_percent_of_the_mean_size": 5.0, "mean_absolute_difference_in_changes_between_members_as_percent_of_their_mean_size": 0.0}, "RPBE against r²SCAN+rVV10": {"on_each_member's_sign": {"agree": 0, "disagree": 1, "too_close_to_tell": 1}, "on_each_pair's_order": {"agree": 0, "disagree": 0, "too_close_to_tell": 1}, "mean_difference": 0.235, "mean_absolute_difference_as_percent_of_the_mean_size": 117.5, "mean_absolute_difference_in_changes_between_members_as_percent_of_their_mean_size": 87.5}}}]}